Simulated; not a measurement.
{"formula": "Hf4C3", "space_group": "R-3m", "property": "Bader charges", "method": {"name": "r²SCAN, with Bader's analysis of the density", "program": "our DFT code", "known_error": "In our tests on over 100 crystals, our DFT code's and VASP's mean charges of an element differed by 0.01 e in the median, and by about 0.3 e at most, in perchlorates, where our DFT code's match a calculation with all the electrons."}, "notes": ["Sites are numbered by element in the order of the structure's list, and are given only where an element's atoms differ by 0.05 e or more.", "A Bader charge is not an oxidation state: in a salt it's usually smaller, and in an alloy it also counts how the atoms share the space.", "Our own script averages the atoms' charges, and gives any maximum of the density on a bond between two like atoms of a non-metal or metalloid to those atoms.", "Electrons between the atoms, as in an electride, count as an atom's unless the density has a maximum there.", "The values leave out spin–orbit coupling."], "structure": {"cell": {"a": 3.29, "c": 31.862}, "sites": [["Hf", "6c", 0, 0, 0.1226], ["Hf", "6c", 0, 0, 0.2926], ["C", "3a", 0, 0, 0], ["C", "6c", 0, 0, 0.4189]], "relaxed_in": "r²SCAN", "starting_structure": "a calculated one from the Open Quantum Materials Database"}, "values": {"mean_charges_e": {"Hf": 1.61, "C": -2.15}, "charges_of_unlike_sites_e": {"Hf1": 1.2, "Hf2": 2.02}, "mean_basin_volumes_Å3": {"Hf": 14.4, "C": 14.0}}, "ground_state": {"method": "r²SCAN", "program": "our DFT code", "energy_above_hull_meV_per_atom": 36, "magnetic_order": "none"}, "run_times": {"this_property": ["Our DFT code, r²SCAN single point with Bader charges (7 atoms, 1,024 k-points): 14 s on 4 vCPUs (AMD EPYC)."]}}